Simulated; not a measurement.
{"formula": "Rb2HfAs2S6", "space_group": "P-3", "property": "refractive index and optical absorption", "method": {"name": "r²SCAN+rVV10 by independent particles, moved to HSE06's gap, without excitons, local fields, phonons or spin–orbit coupling", "program": "dft", "known_error": "In our tests on 54 crystals with direct gaps over 1.2 eV, it missed the refractive index measured below the gap by 3% on average, while Abbe numbers were about a quarter too high, and absorption near the edge was often only half the measured."}, "notes": ["The onsets share the error of HSE06's gap. In our tests on 150 semiconductors to which it gave 1 to 4 eV, HSE06 missed the measured gap by 0.3 eV on average, and was up to about 1 eV too narrow in ionic ones.", "The remaining notes are on the crystal's structure and ground state.", "The gap in r²SCAN+rVV10 is typically 20 to 30% too narrow, by our tests."], "values": {"refractive_index_at_long_wavelengths": 2.42, "electronic_permittivity": 5.85, "refractive_index_at_589_nm": 2.67, "refractive_index_at_589_nm_by_polarisation": {"across c": 2.84, "along c": 2.29}, "birefringence_at_long_wavelengths": 0.355, "birefringence_at_589_nm": 0.548, "abbe_number": null, "onset_of_direct_absorption_at_1_per_μm_eV": 2.72, "onset_above_band_gap_eV": 0.06, "onset_of_direct_absorption_at_10_per_μm_eV": 2.77, "direct_absorption_at_589_nm_per_μm": 0, "efficiency_of_an_ideal_solar_cell_0.5_μm_thick_by_direct_absorption_percent": 8.4}, "structure": {"cell": {"a": 6.752, "c": 7.404}, "sites": [["Rb", "2d", "1/3", "2/3", 0.4094], ["Hf", "1a", 0, 0, 0], ["As", "2d", "1/3", "2/3", 0.9371], ["S", "6g", 0.1089, 0.3358, 0.7866]], "relaxed_in": "r²SCAN+rVV10", "starting_structure": "a guess, made by putting other elements into another crystal's structure, and relaxing or resizing it with learned potentials"}, "ground_state": {"method": "r²SCAN+rVV10", "program": "dft", "energy_above_hull_meV_per_atom": 0, "magnetic_order": "none"}, "notes_on_the_results": {"notes": ["Every transition is moved up by 0.58 eV, which makes the least direct gap 2.69 eV, as in HSE06. The band gap in HSE06 is 2.65 eV, and without phonons nothing is absorbed between the two.", "The transition across r²SCAN+rVV10's least direct gap, at Γ, is forbidden or nearly so: its Kane energy 2|p|²/m is under 0.01 eV. The first transition at that point whose mean Kane energy is 1 eV or more lies 0.82 eV higher. But absorption is strong just above that gap, so the transition across the least direct gap doesn't describe the edge.", "Some polarisation reaches 1 per μm at 2.71 eV, and at 2.81 eV all of them do, a spread of 0.10 eV. By axis, it is first reached at 2.71 eV across c and 2.81 eV along c.", "Up to 10 eV, the mean ε₂, smoothed by 0.1 eV, has 7 peaks, of which the lowest in energy and the most prominent are 5.3 at 3.0 eV, 6.2 at 3.8 eV, 6.6 at 5.6 eV and 6.3 at 6.9 eV.", "The mean index rises by 0.3540 from 656 to 486 nm, for an Abbe number of 4.7, which doesn't count, since the crystal absorbs at or near those wavelengths.", "Sunlight (AM1.5G) offers 4.5 mA/cm² above the band gap of 2.65 eV, of which a film 500 nm thick on a mirror, with no reflection at its front, absorbs 3.9. With only the radiative loss of a perfect absorber with that gap, a film's efficiency would be 8.4%."]}, "run_times": {"this_property": ["HSE06 single point with band energies (11 atoms, 36 k-points, bands at 5 k-points): 19 s on 16 vCPUs (Intel Xeon).", "r²SCAN+rVV10 single point with independent-particle optics (11 atoms, 4×4×4 k-mesh, 113 bands, k·p interpolation between the k-points): 46 s on 4 vCPUs (Intel Xeon).", "r²SCAN+rVV10 single point with independent-particle optics (11 atoms, 4×4×4 k-mesh, 1 k-point for the optics, 26 empty bands): 30 s on 4 vCPUs (Intel Xeon).", "Together these used 10 vCPU-minutes."]}}